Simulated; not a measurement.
{"formula": "TiRh", "space_group": "P4/mmm", "property": "sound speeds, the Debye temperature, and rough estimates of the thermal conductivity", "method": {"name": "Christoffel's equation for sound, starting from the crystal as relaxed in AM05", "program": "VASP 6.6.1", "run_in": "AM05", "by_quantity": ["Debye temperature, longitudinal speed of sound, transverse speed of sound: AM05, from the elastic constants"], "in_general": "The elastic constants, from strained cells in the ground state's own method, give the speeds and the Debye temperature. Cahill's model gives the conductivity of a glass, and Slack's formula a rough one for the crystal, with no scattering calculated and the anharmonicity guessed from Poisson's ratio. In our test on 51 measured crystals, with r²SCAN's elastic constants, Slack's was typically off by a factor of 2.6, either way. The ground state's own program gives the stresses. Our own scripts fit the elastic constants to them, and apply the published formulas."}, "values": {"longitudinal_sound_speed_of_a_polycrystal_in_km/s": 5.72, "shear_sound_speed_of_a_polycrystal_in_km/s": 2.55, "Debye_mean_of_the_sound_speeds_in_km/s": 2.87, "highest_sound_speed_in_any_direction_in_km/s": 5.86, "lowest_sound_speed_in_any_direction_in_km/s": 2.38, "acoustic_impedance_of_a_polycrystal_in_MRayl": 49.8, "Debye_temperature_from_the_elastic_constants_in_K": 351, "least_lattice_thermal_conductivity_at_300_K_by_Cahill's_model_in_W/(m_K)": 0.89, "lattice_thermal_conductivity_at_300_K_by_Slack's_formula_in_W/(m_K)": null}, "structure": {"cell": {"a": 2.921, "c": 3.373}, "sites": [["Ti", "1a", 0, 0, 0], ["Rh", "1d", 0.5, 0.5, 0.5]], "relaxed_in": "AM05", "starting_structure": "a calculated one from the Materials Project"}, "notes_on_the_results": {"notes": ["Sound, from the elastic constants by VASP's AM05: in a polycrystal 5.72 km/s lengthwise and 2.55 in shear, from a bulk modulus of 210 GPa, a shear modulus of 56.5 GPa and a density of 8.70 g/cm³. Its acoustic impedance is 49.8 MRayl.", "The three waves' speeds in km/s are 5.86, 2.53 and 2.41 along a; 5.68, 2.53 and 2.53 along c. Over all directions they range from 2.38 to 5.86.", "Debye temperature: 351 K, from a mean speed of 2.87 km/s, which is over the single crystal's directions and weights the slowest waves most.", "Cahill's model gives 0.89 W/(m K) at 300 K for the conductivity that its lattice would have as a glass, which is roughly the least that it could have.", "In AM05 it is a metal, whose electrons carry and scatter heat, so Slack's estimate is left out."]}, "run_times": {"this_calculation": ["The learned potential PET-OMat, finite-difference Hessian to precondition DFT's relaxation, 4 runs (2 atoms): 1 s each on 4 vCPUs (AMD EPYC), summing to 4 s.", "VASP, AM05 relaxation in a fixed cell for the elastic constants, 4 runs (2 atoms, 18,816 k-points, 1 step): 2.9 to 30 min each on 16 vCPUs, summing to 58 min.", "Together these used 15 vCPU-hours."]}}